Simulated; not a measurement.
{"formula": "RbCrGe2Cl8", "space_group": "P-3", "property": "band gap", "method": {"name": "HSE06, without phonons or spin–orbit coupling", "program": "dft", "known_error": "In our tests on 44 magnetic insulators of 3d metals, HSE06 missed the measured gap, mostly an edge of absorption, by 0.7 eV on average, and was usually too wide."}, "notes": ["The least direct gap is taken within one spin.", "HSE06's band edges were sought on its k-mesh, at points where the ground state's bands lie at or near their edges, and where its own levels pointed to a narrower gap. So a place that symmetry doesn't fix is usually taken from those bands, and is only rough.", "Excitations within a partly filled d shell can absorb light far below this gap.", "Coordinates of k are in the reciprocal axes of the conventional cell.", "The remaining notes are on the crystal's structure and ground state.", "r²SCAN+U+rVV10 can choose the wrong magnetic order, or give one to a crystal that really has none."], "caution": "The crystal's structure or ground state is in some doubt; see the notes after the results.", "structure": {"cell": {"a": 6.525, "c": 8.274}, "sites": [["Rb", "1a", 0, 0, 0], ["Cr", "1b", 0, 0, 0.5], ["Ge", "2d", "1/3", "2/3", 0.3373], ["Cl", "2d", "1/3", "2/3", 0.0646], ["Cl", "6g", 0.073, 0.3221, 0.6664]], "relaxed_in": "r²SCAN+U+rVV10 (U = 1 eV on Cr)", "starting_structure": "a calculated one from the Alexandria database"}, "values": {"band_gap_eV": 3.13, "gap_type": "indirect", "valence_top_at": "A", "conduction_bottom_at": "M", "least_direct_gap_eV": 3.27, "least_direct_gap_at": "near k = (0.3, −0.24, 0.46)", "sizes_of_the_largest_moments_within_atomic_spheres_μB": {"Cr": 2.75}}, "ground_state": {"method": "r²SCAN+U+rVV10", "program": "dft", "energy_above_hull_meV_per_atom": 37, "band_gap_eV": 2.18, "magnetic_order": "ferromagnetic", "kind_of_order_is_decided_in_this_method": false}, "notes_on_the_results": {"notes": ["Both edges belong to the majority spin.", "The remaining notes are on the crystal's structure and ground state.", "The magnetic order is undecided, since the lowest states are too close to rank with confidence.", "The gap depends on the order: in r²SCAN+U+rVV10 and on the same k-points, another state, with opposed spins and no net moment, has a gap that is 0.11 eV wider."]}, "run_times": {"this_property": ["HSE06 single point with band energies (12 atoms, 24 k-points, bands at 1 k-point, spin-polarised): 32 s on 16 vCPUs (Intel Xeon)."]}}